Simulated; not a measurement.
{"material": "amorphous Ge₂₆Se₃₈Te₃₆", "family": "selector and phase-change alloys", "design": {"base": "Ge", "second": "Te", "second_percent": 36, "third": "Se", "third_percent": 38, "fourth": null, "fourth_percent": 0}, "nominal_atomic_percent": {"Ge": 26.0, "Se": 38.0, "Te": 36.0}, "method": "One cell of this glass, which learned potentials quenched from the melt and DFT then relaxed. One cell's values scatter about the glass's. The melts were cooled under a load, which was chosen to bring six trial glasses near their measured densities. So fast a quench leaves more disorder than a real glass has, and the composition may really crystallise or unmix. VASP then calculated the cells in r²SCAN+rVV10 at one k-point, without spin. A learned potential proposes how the ions follow a strain or a field, and directions in which it slides are pinned. That can leave one cell's modulus a fifth too high. The moduli are Voigt's averages, an upper bound. Neighbours are counted within 0.4 Å of the sum of their covalent radii but not across four-membered rings, and their means are over the atoms. The mean bond length averages each kind of bond's median. The formation energy is from the elements' crystals and molecules, with no correction. The electrons' responses are plain r²SCAN's. The spectrum is of independent electrons on a finer mesh, with the empty bands raised by HSE06's shift. Tauc's line is fitted where α is 100,000 to 400,000 per cm. The index is at 1550 nm, from that spectrum alone. The index leaves out the defects' absorption, below the Tauc gap or under 0.25 eV in r²SCAN. A nearly gapless cell's index can be a fifth from the others'.", "check_against_measurements": {"summary": "Against measurements on chalcogenide films and glasses, this method's mean error, and its root-mean-square error in a change, were: density 3% low and 4% (32 cases, and 1 with no value); Young's modulus 14% low and 20% (32 cases); index 7% high and 11% (18 cases); dielectric constant κ 4% high and 24% (8 cases, and 2 with no value); Tauc gap 22% low and 29% (27 cases). Over amorphous materials of all sorts, they were 1% high and 2% for 50 bond lengths, and 1% high and 13% for 53 coordination numbers. Between like materials the Tauc gap did no better than predicting no change. There were too few cases to judge dielectric constant κ. No formation energy or thermal conductivity was compared.", "properties": {"density": {"bar": "met", "least_change_taken_as_resolved": "10%"}, "Young's modulus": {"bar": "missed, with an error in a change of 20%, against a bar of 13% and 44% for predicting no change", "least_change_taken_as_resolved": "22%"}, "refractive index": {"bar": "missed, with an error in a change of 11%, against a bar of 3.5% and 22% for predicting no change", "least_change_taken_as_resolved": "13%"}, "mean bond length": {"bar": "missed, with an error in a change of 2.7% among films, against a bar of 2% and 22% for predicting no change", "least_change_taken_as_resolved": "4%"}, "mean coordination number": {"bar": "missed, with an error in a change of 13% (15% among films), against a bar of 10% and 69% for predicting no change", "least_change_taken_as_resolved": "17%"}}, "failed": {"Tauc gap, between like materials": "an error in a change of 29%, against a bar of 9% and 24% for predicting no change"}}, "atoms_in_the_cell": {"Ge": 26, "Se": 38, "Te": 36}, "density_g_per_cm3": 4.858, "youngs_modulus_gpa": 19.317, "mean_coordination": 2.54, "mean_bond_length_angstrom": 2.51, "formation_energy_ev_per_atom": -0.065, "static_dielectric_constant": 14.359, "refractive_index": 3.24, "tauc_gap_ev": 0.941, "bulk_modulus_gpa": 13.799, "shear_modulus_gpa": 7.625, "electronic_dielectric_constant": 10.061, "hse06_gap_between_levels_at_gamma_ev": 0.877, "failures": [], "structure_from_the_learned_potential": {"cubic_cell_side_angstrom": 14.818, "positions_angstrom": {"Ge": [[10.826, 6.34, 5.489], [3.652, 4.554, 14.123], [8.706, 11.037, 12.4], [0.077, 0.225, 10.592], [4.733, 0.314, 9.75], [9.087, 2.557, 12.972], [7.961, 8.79, 0.314], [10.201, 10.684, 7.051], [8.875, 10.326, 3.54], [12.376, 13.639, 0.037], [7.267, 5.89, 13.85], [13.637, 9.145, 12.806], [0.298, 12.361, 2.223], [7.559, 1.48, 3.711], [7.586, 13.783, 11.597], [1.154, 10.644, 6.951], [1.836, 2.868, 5.659], [0.835, 11.188, 0.077], [11.788, 8.423, 4.479], [7.884, 13.095, 5.627], [13.775, 5.362, 4.209], [2.635, 2.33, 12.08], [0.288, 12.238, 12.694], [10.431, 1.137, 1.256], [1.466, 13.313, 9.483], [3.134, 8.264, 7.507]], "Se": [[14.278, 9.286, 0.281], [9.46, 12.905, 7.426], [10.375, 5.261, 3.391], [9.797, 12.921, 11.428], [13.72, 7.574, 3.363], [5.897, 4.173, 0.009], [3.708, 4.448, 11.743], [6.0, 11.707, 5.963], [6.494, 13.562, 9.498], [13.005, 11.315, 12.026], [10.689, 9.219, 2.515], [6.921, 9.649, 2.331], [12.294, 3.957, 3.023], [0.28, 1.317, 6.555], [3.343, 10.631, 7.842], [14.694, 12.403, 7.912], [2.568, 4.28, 7.437], [8.597, 9.452, 5.752], [9.893, 13.913, 0.3], [3.808, 0.264, 11.954], [11.247, 1.851, 12.182], [0.055, 14.586, 12.916], [0.854, 2.458, 10.475], [6.97, 0.484, 5.819], [12.786, 1.31, 0.826], [7.179, 1.131, 12.554], [12.813, 12.761, 2.406], [6.443, 0.738, 1.751], [8.832, 6.618, 0.691], [3.18, 6.992, 9.534], [2.072, 11.71, 11.148], [6.614, 12.013, 12.902], [3.144, 14.398, 8.151], [9.131, 12.712, 3.577], [2.285, 2.586, 14.426], [9.186, 3.023, 0.485], [9.736, 10.278, 14.418], [11.704, 7.721, 12.91]], "Te": [[3.781, 1.669, 4.516], [12.473, 5.646, 11.573], [0.604, 8.093, 7.019], [3.574, 10.652, 3.741], [6.407, 12.982, 1.831], [2.464, 6.594, 0.437], [12.887, 5.322, 6.67], [0.39, 5.776, 12.081], [5.14, 7.551, 6.047], [3.988, 13.118, 4.922], [3.915, 13.257, 0.498], [5.094, 3.771, 7.158], [12.291, 2.228, 8.098], [7.155, 4.069, 3.669], [8.617, 8.983, 10.752], [8.754, 6.194, 6.991], [4.357, 4.475, 3.503], [1.11, 4.161, 3.493], [8.572, 4.871, 11.806], [12.64, 3.323, 13.68], [10.141, 1.226, 3.827], [12.593, 14.624, 9.437], [6.458, 8.698, 8.248], [14.142, 0.175, 4.455], [10.875, 9.47, 9.238], [5.688, 6.688, 9.977], [1.716, 14.446, 2.91], [6.205, 8.242, 13.252], [4.415, 7.175, 2.245], [12.501, 10.556, 5.83], [8.568, 3.448, 6.734], [3.354, 10.611, 14.655], [5.779, 2.697, 9.555], [0.884, 10.505, 4.063], [9.711, 2.603, 9.132], [0.792, 8.383, 11.313]]}}, "structure_relaxed_by_dft": {"cubic_cell_side_angstrom": 14.799, "positions_angstrom": {"Ge": [[10.952, 6.383, 5.62], [3.7, 4.589, 14.218], [8.7, 11.081, 12.386], [0.187, 0.146, 10.871], [4.696, 0.337, 9.719], [9.022, 2.576, 13.023], [7.989, 8.854, 0.31], [10.226, 10.779, 7.023], [8.945, 10.355, 3.554], [12.196, 13.873, 14.439], [7.288, 5.922, 13.833], [13.626, 9.079, 12.779], [0.218, 12.286, 2.121], [7.432, 1.491, 3.701], [7.546, 13.863, 11.617], [1.157, 10.63, 7.086], [1.632, 2.785, 5.462], [0.982, 10.939, 0.176], [11.902, 8.436, 4.531], [7.836, 13.113, 5.609], [13.605, 5.23, 3.952], [2.742, 2.309, 12.18], [0.477, 12.089, 12.845], [10.389, 1.253, 1.338], [1.511, 13.245, 9.666], [3.154, 8.176, 7.421]], "Se": [[14.347, 9.055, 0.25], [9.392, 12.946, 7.433], [10.072, 5.438, 3.622], [9.773, 13.006, 11.464], [13.832, 7.543, 3.428], [5.957, 4.209, 0.082], [3.661, 4.498, 11.828], [5.987, 11.717, 6.035], [6.557, 13.664, 9.47], [13.119, 11.336, 12.103], [10.789, 9.246, 2.559], [6.957, 9.68, 2.37], [11.893, 4.394, 2.55], [0.288, 1.032, 6.39], [3.381, 10.531, 7.866], [14.653, 12.305, 8.138], [2.28, 4.324, 7.198], [8.684, 9.444, 5.764], [9.758, 14.088, 0.308], [3.898, 0.232, 11.975], [11.151, 1.783, 12.226], [0.335, 14.443, 13.204], [0.909, 2.382, 10.634], [6.884, 0.493, 5.816], [12.765, 1.412, 0.819], [7.081, 1.199, 12.617], [12.703, 12.697, 1.88], [6.454, 0.68, 1.696], [8.864, 6.684, 0.659], [3.174, 6.864, 9.421], [2.252, 11.644, 11.266], [6.568, 12.016, 12.829], [3.098, 14.246, 8.195], [9.171, 12.759, 3.618], [2.452, 2.543, 14.544], [9.186, 3.157, 0.532], [9.745, 10.361, 14.417], [11.693, 7.657, 12.936]], "Te": [[3.621, 1.698, 4.263], [12.374, 5.692, 11.413], [0.598, 8.091, 6.95], [3.415, 10.579, 3.735], [6.438, 12.887, 1.856], [2.619, 6.746, 0.398], [12.977, 4.991, 6.466], [0.298, 5.713, 11.891], [5.198, 7.534, 5.982], [3.983, 13.035, 4.871], [3.974, 13.137, 0.446], [4.787, 3.769, 7.026], [12.441, 1.972, 8.154], [6.955, 4.06, 3.867], [8.695, 9.069, 10.68], [8.883, 6.237, 7.148], [4.215, 4.487, 3.403], [0.776, 3.784, 3.199], [8.555, 4.867, 11.787], [12.604, 3.278, 13.657], [10.035, 1.352, 3.9], [12.66, 14.519, 9.736], [6.4, 8.7, 8.211], [14.028, 0.049, 4.284], [10.966, 9.593, 9.202], [5.679, 6.64, 9.929], [1.65, 14.352, 2.738], [6.255, 8.269, 13.202], [4.658, 7.22, 2.152], [12.526, 10.681, 5.775], [8.693, 3.498, 6.958], [3.52, 10.426, 14.647], [5.498, 2.795, 9.449], [0.73, 10.581, 4.189], [9.97, 2.767, 9.295], [0.688, 8.32, 11.162]]}}, "run_times": ["melt and quench on a learned NEP in LAMMPS, and an anneal on PET-MAD-S 1.6, 6 runs (100 atoms): 709 to 815 s each on 4 vCPUs (Intel Xeon).", "r²SCAN+rVV10 relaxation in VASP, 6 runs (100 atoms): 393 to 2,491 s each on 16 vCPUs (AMD EPYC, Intel Xeon).", "r²SCAN response to a field in VASP, 3 runs (100 atoms): 2,016 to 7,614 s each on 16 vCPUs (AMD EPYC, Intel Xeon).", "r²SCAN+rVV10 force constants in VASP, 3 runs (100 atoms): 587 to 765 s each on 16 vCPUs (Intel Xeon).", "r²SCAN+rVV10 elastic constants in VASP, 6 runs (100 atoms): 893 to 1,590 s each on 16 vCPUs (AMD EPYC).", "HSE06 levels in VASP, 4 runs (100 atoms): 153 to 270 s each on 16 vCPUs (AMD EPYC, Intel Xeon).", "r²SCAN optical spectrum in VASP, 4 runs (100 atoms): 641 to 895 s each on 16 vCPUs (AMD EPYC, Intel Xeon).", "r²SCAN response to a field in VASP, with no result: 5,941 s on 16 vCPUs (AMD EPYC)."]}